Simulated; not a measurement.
{"formula": "CsRbTiO3", "space_group": "C2/c", "property": "relaxed structure and formation energy", "method": {"name": "r²SCAN", "program": "dft", "known_error": "On oxides and halides in our tests, it missed measured formation enthalpies by 0.07 eV per atom and volumes by 1% on average. Its competing phases and elements may have used any of our builds. Put on one zero, their energies agreed within 0.13 meV per atom in nine of ten, but about one magnetic run in fifty ended in another state."}, "notes": ["A learned potential took the relaxation's first steps, and DFT finished it. No distortion of lower symmetry was looked for, except any that an order of spins or orbitals brings, so the crystal may be unstable against one.", "The hull is built from a list of measured and predicted phases of these elements, in the same method. Most of those were relaxed by a learned potential and then loosely by DFT, which in a few left the potential's cell as it was.", "In our tests the cohesive energies of 22 transition metals missed by 0.4 eV per atom on average, and a compound carries its elements' errors in proportion.", "A label such as O1 counts that element's sites, in the structure's order.", "The formation energy is relative to bcc Cs, bcc Rb, ω-Ti (lower in r²SCAN than its usual form) and O₂ molecules.", "Our list of phases has no other structure of this formula, so none was compared.", "In a wide-gap oxide of Ti, V, Nb, Ta, Mo or W, the gap in r²SCAN is typically 0 to 15% below the measured edge of absorption, by our tests."], "values": {"formation_energy_eV_per_atom": -2.578, "energy_above_hull_meV_per_atom": 43, "cohesive_energy_eV_per_atom": 5.02, "band_gap_eV": 4.21, "gap_is_direct": false, "least_direct_gap_eV": 4.24, "density_g_per_cm3": 4.5, "volume_Å3_per_atom": 19.32, "magnetic_order": "none", "dimensions_of_bonding": 3, "is_polar": false, "nearest_neighbours_Å": {"Ti–O": 1.78, "Rb–O": 2.73, "Cs–O": 2.92}, "neighbours": {"Cs": "8 O (2 at 2.92 and 6 at 3.29 to 3.76 Å, the nearest two 150° apart), 2 Rb at 3.52 Å and 1 Ti at 3.66 Å [2 more O at 3.95 Å]", "Rb": "5 O (2 at 2.73, 2 at 2.76 and 1 at 2.88 Å)", "Ti": "5 O (1 at 1.78, 2 at 1.91 and 2 at 2.03 Å)", "O1": "1 Ti at 1.78 Å, 1 Rb at 2.88 Å and 4 Cs (2 at 2.92 and 2 at 3.40 Å)", "O2": "2 Ti at 1.91 and 2.03 Å (101° apart), 2 Rb at 2.73 and 2.76 Å and 2 Cs at 3.29 and 3.76 Å"}, "shortest_distances_of_other_pairs_Å": {"Ti–Ti": 3.03, "Rb–Rb": 3.59, "Rb–Ti": 3.69}, "lowest_mixture_of_other_formulas": [{"formula": "Cs2TiO3", "space_group": "Cmce", "share_of_atoms": 0.5, "formation_energy_eV_per_atom": -2.618, "structure_is_by_analogy": true}, {"formula": "Rb2TiO3", "space_group": "Cmcm", "share_of_atoms": 0.5, "formation_energy_eV_per_atom": -2.622, "structure_is_by_analogy": true}], "energy_above_that_mixture_meV_per_atom": 43}, "structure": {"cell": {"a": 6.567, "b": 12.661, "c": 5.633, "beta": 98.13}, "sites": [["Cs", "4e", 0, 0.2451, 0.25], ["Rb", "4e", 0, 0.588, 0.25], ["Ti", "4e", 0, 0.9557, 0.25], ["O", "4e", 0, 0.8154, 0.25], ["O", "8f", 0.1857, 0.023, 0.494]], "relaxed_in": "r²SCAN", "before_relaxation": {"source": "a calculated one from the Alexandria database", "space_group": "C2/c", "cell": {"a": 6.649, "b": 12.909, "c": 5.68, "beta": 97.41}, "sites": [["Cs", "4e", 0, 0.2408, 0.25], ["Rb", "4e", 0, 0.587, 0.25], ["Ti", "4e", 0, 0.9553, 0.25], ["O", "4e", 0, 0.8163, 0.25], ["O", "8f", 0.1854, 0.0214, 0.492]]}}, "notes_on_the_results": {"notes": ["Through its 5 O, Ti shares edges with 2 Ti. That count leaves out Cs and Rb.", "No moments survive from a start with parallel spins.", "The band gap is indirect, from Γ to a point near k = (0.23, 0, 0.17). The least direct gap lies at Γ. Here k is in the reciprocal axes of the conventional cell."]}, "run_times": {"relaxation_and_ground_state": ["The learned potential PET-MAD, first guess at the structure, which DFT may not use (12 atoms): 18 s on 4 vCPUs (AMD EPYC).", "r²SCAN single point, 2 runs (12 atoms): 15 s (45 k-points, spin-polarised) and 39 s (160 k-points) on 4 vCPUs (Intel Xeon).", "r²SCAN relaxation (12 atoms, 45 k-points, 6 steps): 27 s on 4 vCPUs (Intel Xeon).", "r²SCAN single point with band energies (12 atoms, 45 k-points, bands at 98 k-points): 12 s on 16 vCPUs (Intel Xeon).", "r²SCAN single point with band energies (12 atoms, 45 k-points, bands at 30 k-points): 15 s on 4 vCPUs (Intel Xeon).", "Together these used 11 vCPU-minutes."]}}